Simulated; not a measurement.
{"formula": "ZnSnP2", "space_group": "I-42d", "property": "point defect", "of": {"defect": "Sb on Sn's site"}, "method": {"name": "r²SCAN supercell at one k-point, searched from several starting structures in PBEsol, corrected for its size, and set against HSE06's band edges", "program": "VASP 6.6.1, with our DFT code for the band edges and the permittivity, and pydefect 0.10.1 for the correction", "known_error": "Twenty donors' levels were 0.15 eV from measured ones on average, but the seven deeper than 0.1 eV were 0.4 off and the worst 1.4; formation energies were 0.5 eV off for Schottky and Frenkel pairs, nearly all in halides, and a like calculation of neutral oxygen vacancies was 0.8 eV off."}, "notes": ["Charges from +1 to −1 were calculated, in a supercell of 48 atoms whose images lie 10.6 Å apart. There, at one mean-value k-point, away from Γ, VASP relaxed eight defect structures with PBEsol, and then, with r²SCAN, the best at each charge that the defect held. A relaxation stops, often at its first step in the second functional, once it is predicted to gain under 4 meV more in the first or 8 meV in the second, and that gain is counted. One that runs out of steps may have up to 50 meV left. The size correction (after Kumagai and Oba) uses a static permittivity of 12.7 to 13.0 by axis.", "The remaining notes are on the crystal's structure and ground state.", "The gap in r²SCAN is typically 20 to 30% too narrow, by our tests."], "caution": "Some of these results are doubtful; see the notes after them.", "structure": {"cell": {"a": 5.65, "c": 11.325}, "sites": [["Zn", "4a", 0, 0, 0], ["Sn", "4b", 0, 0, 0.5], ["P", "8d", 0.2283, 0.25, 0.125]], "relaxed_in": "r²SCAN", "starting_structure": "a calculated one from the Materials Project"}, "values": {"host_band_gap_eV": 1.67, "stable_charges": [1, 0, -1], "transition_levels": [{"charges": "+1/0", "above_valence_band_eV": 1.18, "below_conduction_band_eV": 0.49}, {"charges": "0/-1", "above_valence_band_eV": 1.58, "below_conduction_band_eV": 0.09}], "formation_energy_with_fermi_level_at_valence_band_top_eV": {"+1": 0.26, "0": 1.44, "-1": 3.03}, "formation_energy_with_fermi_level_in_mid_gap_eV": 1.1, "growth_for_these_energies": {"favours_the_defect": "most", "chemical_potentials_from_elements_at_0_K_eV": {"Sb": 0.0, "Sn": -0.1}, "in_equilibrium_with": ["elemental Sb", "solid ZnP₂ from the Materials Project"]}, "unpaired_electrons": {"+1": 0, "0": 1, "-1": 0}, "capture_of_a_carrier": {"charge_before": 0, "captures": "hole", "zero_phonon_line_eV": 1.18, "relaxation_energy_eV": 0.18, "mean_phonon_energy_meV": 33, "huang_rhys_factor": 5.3, "classical_barrier_to_nonradiative_capture_eV": 1.43, "emission_peak_if_radiative_eV": 1.01, "emission_width_at_300_K_eV": 0.24}}, "ground_state": {"method": "r²SCAN", "program": "our DFT code", "energy_above_hull_meV_per_atom": 0, "magnetic_order": "none"}, "notes_on_the_results": {"notes": ["Aligned by the mean electrostatic potential, HSE06's valence-band top lies 0.28 eV below r²SCAN's, and its conduction-band bottom 0.14 eV above r²SCAN's, whose gap is 1.25 eV with the supercell's settings. These values leave out spin–orbit coupling, which narrows the ground state's gap by 0.02 eV. Unless it is said below, a deep level stays put while those edges move, so its depth changes by that edge's shift.", "At a charge of +1, it has 4 P at 2.52 Å, where Sn had 4 P at 2.52 Å. At a charge of 0, with one unpaired electron and 80% of the atoms' spin on four P and one Sb, it has 4 P at 2.59 Å, where Sn had 4 P at 2.52 Å. At a charge of −1, it has 4 P at 2.64 to 2.70 Å, where Sn had 4 P at 2.52 Å.", "At a charge of 0 the defect can capture a hole from the valence-band top, which frees 1.18 eV. The atoms then move, by 1.4 amu^½ Å in mass-weighted distance, and give 0.18 eV to phonons, so the emission peaks at 1.01 eV. Of that relaxation, 0.03 eV is the correction for the cell's size, mostly for the ions' polarisation beyond it. The motion and its forces are only those within the cell. By the forces that set off that motion, the phonons' mean energy is 33 meV, and so the Huang–Rhys factor is 5.3. That makes the band 0.18 eV wide at half its height in the cold, and 0.24 eV at 300 K. The two states' parabolas cross 1.4 eV up, which is the classical barrier to capture without light. Any error in HSE06's gap passes into these energies. Stiff modes rule the phonons' mean energy, so the Huang–Rhys factor is a lower bound. In our tests in GaN, this method's emission peaks were 0.15 to 0.9 eV too low.", "These further numbers aren't settled. At a charge of 0 the search for a trapped electron found one that is bound by 0.56 eV, but only 21% of it lies on its leading atom. The distortion that traps the electron costs 0.22 eV, so that its light would peak at 0.89 eV.", "The level (0/−1) lies inside r²SCAN's own conduction band, and would leave the gap if it moved with that edge to HSE06's. The level (0/−1) lies so near the conduction-band bottom that the charge −1 may not be stable. Only the nearest neighbours are listed, so longer bonds may be left out."]}, "run_times": {"this_property": ["Our DFT code, r²SCAN single point (8 atoms, 75 k-points): 4 s on 4 vCPUs (AMD EPYC 9R45).", "Our DFT code, HSE06 single point with band energies (8 atoms, 75 k-points, bands at 2 k-points): 29 s on 16 vCPUs (AMD EPYC).", "Our DFT code, r²SCAN single point with band energies (8 atoms, 5×5×5 k-mesh, bands at 4 k-points): 10 s on 4 vCPUs (AMD EPYC).", "Our DFT code, r²SCAN DFPT Γ-point phonons, permittivity and Born charges with their ground state (8 atoms, 147 k-points, 8×8×8 k-mesh for the density and further k-points of its own for the field's response): 30 s on 16 vCPUs (AMD EPYC).", "pydefect, finite-size charge corrections, 12 runs: 2 to 3 s each on 4 vCPUs, summing to 28 s.", "Its runs, timed or not, include those on the perfect crystal, and any on an element, but not those behind its hull of competing phases."]}}